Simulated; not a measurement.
{"formula": "HfRh4Zn2Ga", "space_group": "P4/mmm", "property": "surface energy and work function", "of": {"face": "(0 0 1)", "termination": "half a plane of ZnGa, with 2 Rh at 1.47 Å beneath it as cut"}, "method": {"name": "r²SCAN on a slab", "program": "dft", "known_error": "In our r²SCAN tests, work functions were 0.2 eV too low on average and up to 0.7 (37 faces of 16 crystals), and five elements' mean surface energies within 21% of measurement; compounds' are untested."}, "notes": ["The surface stress is rough: in our test on one face of a metal, it went from 0.8 to 1.9 N/m with the mesh and the thickness.", "The cut leaves half of one plane on each side, and a face that ends in a whole plane can have very different values.", "The slab is bare and stoichiometric. A learned potential (PET-OMat) chose its cut and starting positions, from which r²SCAN relaxed it. A reconstruction may have been missed, and no other thickness was tried.", "The values leave out spin–orbit coupling."], "structure": {"cell": {"a": 4.292, "c": 6.166}, "sites": [["Hf", "1a", 0, 0, 0], ["Rh", "4i", 0, 0.5, 0.262], ["Zn", "1b", 0, 0, 0.5], ["Zn", "1c", 0.5, 0.5, 0], ["Ga", "1d", 0.5, 0.5, 0.5]], "relaxed_in": "r²SCAN", "starting_structure": "a calculated one from the Open Quantum Materials Database", "slab": {"atoms": 48, "thickness_A": 18.5, "surface_cell": {"a": 6.07, "b": 6.07, "gamma": 90.0}}}, "values": {"surface_energy_J_per_m2": 2.24, "work_function_eV": 4.42, "tensile_surface_stress_averaged_over_directions_N_per_m": 2.1, "outer_atoms_move_out_from_slab_middle_A": {"Zn": -0.07, "Ga": -0.4}}, "ground_state": {"method": "r²SCAN", "program": "dft", "energy_above_hull_meV_per_atom": 0, "magnetic_order": "none"}, "notes_on_the_results": {"notes": ["The cut breaks 21.7 Rh–Ga (2.60 Å), 21.7 Rh–Zn (2.60 Å), 16.3 Zn–Ga (3.03 to 3.08 Å), 10.9 Rh–Rh (2.94 Å) and 5.4 Hf–Zn (3.08 Å) bonds per nm², for the two new faces together.", "Another cut of this face gives 2.31 J/m², as the mean of its two sides."]}, "run_times": {"this_property": ["The learned potential PET-OMat, first guess at the structure, which DFT may not use (8 atoms): 9 s on 4 vCPUs (AMD EPYC).", "The learned potential PET-OMat, screening and relaxations of candidate slabs, 3 runs (at most 112 atoms): from 40 s (1 face) to 3.3 min (13 faces) on 16 vCPUs (AMD EPYC), summing to 4.7 min.", "r²SCAN relaxation in a fixed cell, 6 runs (cell with vacuum): from 24 s (24 atoms, 81 k-points, 5 steps) to 2.5 min (48 atoms, 25 k-points, 5 steps) on 16 vCPUs, summing to 7.8 min.", "r²SCAN single point, 8 runs: from 21 s (16 atoms, 891 k-points) to 3.9 min (48 atoms, 56 k-points, cell with vacuum) on 16 vCPUs, summing to 10 min.", "r²SCAN single point, 3 runs (8 atoms): from 33 s (1,859 k-points) to 1.7 min (1,976 k-points) on 4 vCPUs (Intel Xeon), summing to 3.2 min.", "Together these used 6.3 vCPU-hours.", "These runs were for 6 cuts of its faces together."]}}